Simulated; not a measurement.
{"formula": "MgCdS2", "space_group": "Cm", "property": "orbital make-up of the electronic states", "method": {"name": "r²SCAN, with Löwdin's projections of the states", "program": "our DFT code", "known_error": "In our tests on 61 crystals, our DFT code and VASP agreed within 0.05 eV on a centre and 1 point on a share nine times in ten, but another choice of orbitals often changes a share by 10 to 60% of itself, and typically moves a centre by 0.1 eV, or by 0.3 for an early metal's d and 0.7 for a metal's p."}, "notes": ["Our DFT code projects the states on free atoms' orbitals, made orthogonal by Löwdin's method, and our own script averages over energy, so counts and shares are approximate.", "A shell's centre is the mean energy of the middle 80% of its filled states, over all its element's atoms, and its marks are the means around their 10% and 90% points. Its count includes its share of the bonds, so a formally empty shell has one too.", "In our tests against measurement (in arXiv:1505.05245 and arXiv:2007.11150), r²SCAN put the d states of Zn and Cd 1.6 to 3.2 eV too high.", "Energies are from the valence-band top, and states are counted down to −17 eV. A shell may have gaps between its marks, so its centre is a mean and needn't be a level. Weight in a distant band can pull a mark far out, and the centre too.", "The shares of the highest filled and the lowest empty state are means over any states that are degenerate with them. Those within 0.3 eV can differ, since a flatter band nearby can outweigh that state.", "The remaining notes are on the crystal's structure and ground state.", "The gap in r²SCAN is typically 20 to 30% too narrow, by our tests."], "caution": "Some of these results are doubtful; see the notes after them.", "structure": {"cell": {"a": 13.527, "b": 4.083, "c": 7.053, "beta": 100.11}, "sites": [["Mg", "2a", 0, 0, 0], ["Mg", "2a", 0.2528, 0, 0.754], ["Cd", "2a", 0.5027, 0, 0.5044], ["Cd", "2a", 0.7496, 0, 0.2451], ["S", "2a", 0.0692, 0, 0.7013], ["S", "2a", 0.3116, 0, 0.4454], ["S", "2a", 0.5583, 0, 0.178], ["S", "2a", 0.816, 0, 0.9287]], "relaxed_in": "r²SCAN", "starting_structure": "a calculated one from the Alexandria database"}, "values": {"filled_shells": {"Cd 4d": {"electrons_per_atom": 10.0, "centre_eV": -7.22, "lower_mark_eV": -7.4, "upper_mark_eV": -6.8}, "S 3p": {"electrons_per_atom": 5.4, "centre_eV": -1.68, "lower_mark_eV": -3.5, "upper_mark_eV": -0.5}}, "shares_within_0.3_eV_of_the_valence_band_top_percent": {"S 3p": 93, "Cd 4d": 5, "the rest": 2}, "shares_within_0.3_eV_of_the_conduction_band_bottom_percent": {"S 3p": 9, "the rest": 91}, "shares_of_the_highest_filled_state_percent": {"S 3p": 93, "Cd 4d": 5, "the rest": 2}, "shares_of_the_lowest_empty_state_percent": {"S 3p": 4, "the rest": 96}}, "ground_state": {"method": "r²SCAN", "program": "our DFT code", "energy_above_hull_meV_per_atom": 17, "magnetic_order": "none"}, "notes_on_the_results": {"notes": ["The rest of the states lies in shells that aren't named, such as most elements' outer s, or in no orbital, as between the atoms. At the conduction-band bottom it is so large that the named shells are a poor description. Most metals' empty p shells aren't projected on, so their neighbours' counts and shares take in part of that weight."]}, "run_times": {"this_property": ["Our DFT code, r²SCAN single point with density of states (8 atoms, 196 k-points, 1,568-point k-mesh for the density of states): 31 s on 16 vCPUs (AMD EPYC)."]}}